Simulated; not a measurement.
{"formula": "FePd2Pt8", "space_group": "C2/m", "property": "electric field gradients and quadrupole couplings", "method": {"name": "r²SCAN", "program": "dft", "known_error": "In our tests on 74 crystals, none a known magnet or with a U, 83 quadrupole couplings lay typically 10% from the measured ones, but small ones can be far off, and in four salts with nearly degenerate d orbitals Fe's Mössbauer splittings were mostly 1.6 to 3 times too large."}, "notes": ["Spin–orbit coupling is left out, which can move the gradients at and beside Pt. In our tests it moved some heavy elements' by next to nothing, and Bi's in Bi₂Se₃ by over half.", "The gradients are those of the magnetic state, whose order, uneven filling of the orbitals or slight distortion can give a site a gradient or an asymmetry that the structure's symmetry forbids.", "The remaining notes are on the crystal's structure and ground state.", "r²SCAN puts the magnetic metals Cr, Fe and Co too low in energy beside many of their compounds, so one that has been made can seem unstable, most of all where that element is among its competing phases.", "r²SCAN can give a metal moments that are too large, or that the real one lacks, and can choose the wrong order."], "caution": "Some of these results are doubtful; see the notes after them.", "structure": {"cell": {"a": 14.136, "b": 3.896, "c": 6.216, "beta": 105.4}, "sites": [["Fe", "2a", 0, 0, 0], ["Pd", "4i", 0.2759, 0, 0.3677], ["Pt", "4i", 0.0895, 0, 0.439], ["Pt", "4i", 0.1797, 0, 0.911], ["Pt", "4i", 0.3679, 0, 0.8274], ["Pt", "4i", 0.4553, 0, 0.2717]], "relaxed_in": "r²SCAN", "starting_structure": "a calculated one from the Alexandria database"}, "values": {"sites": null}, "ground_state": {"method": "r²SCAN", "program": "dft", "energy_above_hull_meV_per_atom": 6, "magnetic_order": "ferromagnetic"}, "notes_on_the_results": {"notes": ["The gradients are for atoms at rest. Vzz is the tensor's principal value of largest size, in 10²¹ V/m², and η its asymmetry. A site's number counts its element's sites in the structure's order. None is given as a value, since a gradient at Pt didn't settle.", "At Pt1, Vzz = +0.64 at 41° to its shortest bond (to Fe) and η = 0.78. A coarser mesh of k-points changes it by 13%.", "The gradient at Pt2 didn't settle, since its Vzz of about −0.53 changes by 0.14 on a coarser mesh of k-points.", "At Pt3, Vzz = −2.81 at 42° to its shortest bond (to Pt) and η = 0.53.", "At Pt4, Vzz = −1.76 at 51° to its shortest bond (to Pt) and η = 0.14. A coarser mesh of k-points changes it by 7%.", "By Löwdin's projections, Pt1's d orbitals hold 8.98 electrons, and dxy + dx²−y² − (dxz + dyz)/2 − dz² is −0.03, with z along the axis of Vzz; Pt3's d orbitals hold 8.96 electrons, and dxy + dx²−y² − (dxz + dyz)/2 − dz² is +0.09, with z along the axis of Vzz; Pt4's d orbitals hold 8.96 electrons, and dxy + dx²−y² − (dxz + dyz)/2 − dz² is +0.08, with z along the axis of Vzz. These counts move charge from anions to cations, so they compare only between sites with like neighbours, and to about 0.03 electron. A positive imbalance makes Vzz more positive, but uneven p orbitals, which aren't counted, often outweigh it.", "Vzz at other sites: Fe −1.28, Pd +1.17.", "At another element's site that isn't called unsure, a coarser mesh of k-points may change the gradient by up to a quarter, or by 0.04 × 10²¹ V/m² where it is small."]}, "run_times": {"this_property": ["r²SCAN single point with electric field gradients, 2 runs (11 atoms, spin-polarised, 800 eV cutoff): 2.3 min (600 k-points) and 6.3 min (1,250 k-points) on 16 vCPUs (AMD EPYC).", "r²SCAN single point (11 atoms, 600 k-points, spin-polarised): 1.7 min on 16 vCPUs (AMD EPYC).", "Together these used 2.7 vCPU-hours."]}}